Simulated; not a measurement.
{"series": "addition to dangling bonds, as the crystal changes (reaction: C₂H₄(g) → C₂H₄*; face: (001)-2×1; cover of the other sites: H; other atom's group: H)", "what_changes": "the crystal", "about": "These values are gathered from the members' own records, and the series may have further members that aren't given here. A pair of members is compared in the methods that have both. The methods disagree on it if two put it in opposite orders, each by more than any stated margin, and it's otherwise too close to tell if one is within that margin. Signs are counted likewise. A percentage is null where the mean size is within the margin. Agreement between methods doesn't show that they're right.", "quantities": [{"quantity": "the barrier from the lowest earlier minimum on the surface to the saddle, in eV", "methods_and_checks": [{"for": ["3C-SiC, at a bare Si atom"], "about": "Plane-wave PAW DFT on slabs in the DFT code, with no zero-point terms. A learned potential proposed the structures, r²SCAN+rVV10 converged them, and any other method is a single point on those. This sort of step missed our check against measurements. Against the measured activation energy of acetylene's sticking on Si(001), with zero-point terms added and the lowest of our mechanisms, r²SCAN+rVV10 was 0.50 eV too low (311% of its size). On the same structures the error was 0.48 eV (302%) in HSE06-D3(BJ), 0.41 eV (255%) in rev-vdW-DF2, 0.01 eV (6%) in RPBE. An apparent activation energy of sticking is only a rough measure of the saddle's energy from the gas. RPBE has no dispersion term, so can put a state that dispersion binds, as it does a large adsorbed molecule, far too high. The methods' agreement is therefore also counted without it."}, {"for": ["diamond, at a bare C atom"], "about": "Plane-wave PAW DFT on slabs in the DFT code, with no zero-point terms. A learned potential proposed the structures, r²SCAN+rVV10 converged them, and any other method is a single point on those. This sort of step missed our check against measurements. Against the measured activation energy of acetylene's sticking on Si(001), with zero-point terms added and the lowest of our mechanisms, r²SCAN+rVV10 was 0.50 eV too low (311% of its size). On the same structures the error was 0.48 eV (302%) in HSE06-D3(BJ), 0.41 eV (255%) in rev-vdW-DF2, 0.01 eV (6%) in RPBE. An apparent activation energy of sticking is only a rough measure of the saddle's energy from the gas. RPBE has no dispersion term, so can put a state that dispersion binds, as it does a large adsorbed molecule, far too high. The methods' agreement is therefore also counted without it. A value “on a cluster” is a hybrid's on the slab, corrected to the named method on a cluster that is cut from it, and so isn't independent of that hybrid's."}], "members": [{"member": "3C-SiC, at a bare Si atom", "r²SCAN+rVV10": 0.03, "HSE06-D3(BJ)": 0.03, "rev-vdW-DF2": 0.04, "RPBE": 0.15, "ωB97M-V": 0.11}, {"member": "diamond, at a bare C atom", "r²SCAN+rVV10": 0.1, "CCSD(T) on a cluster": 0.19, "HSE06-D3(BJ)": 0.14, "rev-vdW-DF2": 0.08, "RPBE": 0.35, "ωB97M-V": 0.19}], "agreement": {"margin": 0.03, "all methods but RPBE and CCSD(T) on a cluster": {"on_each_member's_sign": {"agree": 1, "disagree": 0, "too_close_to_tell": 1}, "on_each_pair's_order": {"agree": 1, "disagree": 0}}, "all methods": {"on_each_member's_sign": {"agree": 1, "disagree": 0, "too_close_to_tell": 1}, "on_each_pair's_order": {"agree": 1, "disagree": 0}}, "HSE06-D3(BJ) against r²SCAN+rVV10": {"on_each_member's_sign": {"agree": 1, "disagree": 0, "too_close_to_tell": 1}, "on_each_pair's_order": {"agree": 1, "disagree": 0}, "mean_difference": 0.02, "mean_absolute_difference_as_percent_of_the_mean_size": 30.8, "mean_absolute_difference_in_changes_between_members_as_percent_of_their_mean_size": 57.1}, "rev-vdW-DF2 against r²SCAN+rVV10": {"on_each_member's_sign": {"agree": 1, "disagree": 0, "too_close_to_tell": 1}, "on_each_pair's_order": {"agree": 1, "disagree": 0}, "mean_difference": -0.005, "mean_absolute_difference_as_percent_of_the_mean_size": 23.1, "mean_absolute_difference_in_changes_between_members_as_percent_of_their_mean_size": 42.9}, "ωB97M-V against r²SCAN+rVV10": {"on_each_member's_sign": {"agree": 1, "disagree": 0, "too_close_to_tell": 1}, "on_each_pair's_order": {"agree": 1, "disagree": 0}, "mean_difference": 0.085, "mean_absolute_difference_as_percent_of_the_mean_size": 130.8, "mean_absolute_difference_in_changes_between_members_as_percent_of_their_mean_size": 14.3}, "RPBE against r²SCAN+rVV10": {"on_each_member's_sign": {"agree": 1, "disagree": 0, "too_close_to_tell": 1}, "on_each_pair's_order": {"agree": 1, "disagree": 0}, "mean_difference": 0.185, "mean_absolute_difference_as_percent_of_the_mean_size": 284.6, "mean_absolute_difference_in_changes_between_members_as_percent_of_their_mean_size": 185.7}}}, {"quantity": "the largest rise on the whole way from the reactants to the products, any desorption included, in eV", "methods_and_checks": [{"for": ["3C-SiC, at a bare Si atom"], "about": "Plane-wave PAW DFT on slabs in the DFT code, with no zero-point terms. A learned potential proposed the structures, r²SCAN+rVV10 converged them, and any other method is a single point on those. This sort of step missed our check against measurements. Against the measured activation energy of acetylene's sticking on Si(001), with zero-point terms added and the lowest of our mechanisms, r²SCAN+rVV10 was 0.50 eV too low (311% of its size). On the same structures the error was 0.48 eV (302%) in HSE06-D3(BJ), 0.41 eV (255%) in rev-vdW-DF2, 0.01 eV (6%) in RPBE. An apparent activation energy of sticking is only a rough measure of the saddle's energy from the gas. RPBE has no dispersion term, so can put a state that dispersion binds, as it does a large adsorbed molecule, far too high. The methods' agreement is therefore also counted without it."}, {"for": ["diamond, at a bare C atom"], "about": "Plane-wave PAW DFT on slabs in the DFT code, with no zero-point terms. A learned potential proposed the structures, r²SCAN+rVV10 converged them, and any other method is a single point on those. This sort of step missed our check against measurements. Against the measured activation energy of acetylene's sticking on Si(001), with zero-point terms added and the lowest of our mechanisms, r²SCAN+rVV10 was 0.50 eV too low (311% of its size). On the same structures the error was 0.48 eV (302%) in HSE06-D3(BJ), 0.41 eV (255%) in rev-vdW-DF2, 0.01 eV (6%) in RPBE. An apparent activation energy of sticking is only a rough measure of the saddle's energy from the gas. RPBE has no dispersion term, so can put a state that dispersion binds, as it does a large adsorbed molecule, far too high. The methods' agreement is therefore also counted without it. A value “on a cluster” is a hybrid's on the slab, corrected to the named method on a cluster that is cut from it, and so isn't independent of that hybrid's."}], "members": [{"member": "3C-SiC, at a bare Si atom", "r²SCAN+rVV10": 0.03, "HSE06-D3(BJ)": 0.03, "rev-vdW-DF2": 0.04, "RPBE": 0.28, "ωB97M-V": 0.11}, {"member": "diamond, at a bare C atom", "r²SCAN+rVV10": 0.1, "CCSD(T) on a cluster": 0.19, "HSE06-D3(BJ)": 0.14, "rev-vdW-DF2": 0.08, "RPBE": 0.5, "ωB97M-V": 0.19}], "agreement": {"margin": 0.03, "all methods but RPBE and CCSD(T) on a cluster": {"on_each_member's_sign": {"agree": 1, "disagree": 0, "too_close_to_tell": 1}, "on_each_pair's_order": {"agree": 1, "disagree": 0}}, "all methods": {"on_each_member's_sign": {"agree": 1, "disagree": 0, "too_close_to_tell": 1}, "on_each_pair's_order": {"agree": 1, "disagree": 0}}, "HSE06-D3(BJ) against r²SCAN+rVV10": {"on_each_member's_sign": {"agree": 1, "disagree": 0, "too_close_to_tell": 1}, "on_each_pair's_order": {"agree": 1, "disagree": 0}, "mean_difference": 0.02, "mean_absolute_difference_as_percent_of_the_mean_size": 30.8, "mean_absolute_difference_in_changes_between_members_as_percent_of_their_mean_size": 57.1}, "rev-vdW-DF2 against r²SCAN+rVV10": {"on_each_member's_sign": {"agree": 1, "disagree": 0, "too_close_to_tell": 1}, "on_each_pair's_order": {"agree": 1, "disagree": 0}, "mean_difference": -0.005, "mean_absolute_difference_as_percent_of_the_mean_size": 23.1, "mean_absolute_difference_in_changes_between_members_as_percent_of_their_mean_size": 42.9}, "ωB97M-V against r²SCAN+rVV10": {"on_each_member's_sign": {"agree": 1, "disagree": 0, "too_close_to_tell": 1}, "on_each_pair's_order": {"agree": 1, "disagree": 0}, "mean_difference": 0.085, "mean_absolute_difference_as_percent_of_the_mean_size": 130.8, "mean_absolute_difference_in_changes_between_members_as_percent_of_their_mean_size": 14.3}, "RPBE against r²SCAN+rVV10": {"on_each_member's_sign": {"agree": 1, "disagree": 0, "too_close_to_tell": 1}, "on_each_pair's_order": {"agree": 1, "disagree": 0}, "mean_difference": 0.325, "mean_absolute_difference_as_percent_of_the_mean_size": 500.0, "mean_absolute_difference_in_changes_between_members_as_percent_of_their_mean_size": 214.3}}}, {"quantity": "the saddle's energy from the gas, in eV", "methods_and_checks": [{"for": ["3C-SiC, at a bare Si atom"], "about": "Plane-wave PAW DFT on slabs in the DFT code, with no zero-point terms. A learned potential proposed the structures, r²SCAN+rVV10 converged them, and any other method is a single point on those. This sort of step missed our check against measurements. Against the measured activation energy of acetylene's sticking on Si(001), with zero-point terms added and the lowest of our mechanisms, r²SCAN+rVV10 was 0.50 eV too low (311% of its size). On the same structures the error was 0.48 eV (302%) in HSE06-D3(BJ), 0.41 eV (255%) in rev-vdW-DF2, 0.01 eV (6%) in RPBE. An apparent activation energy of sticking is only a rough measure of the saddle's energy from the gas. RPBE has no dispersion term, so can put a state that dispersion binds, as it does a large adsorbed molecule, far too high. The methods' agreement is therefore also counted without it."}, {"for": ["diamond, at a bare C atom"], "about": "Plane-wave PAW DFT on slabs in the DFT code, with no zero-point terms. A learned potential proposed the structures, r²SCAN+rVV10 converged them, and any other method is a single point on those. This sort of step missed our check against measurements. Against the measured activation energy of acetylene's sticking on Si(001), with zero-point terms added and the lowest of our mechanisms, r²SCAN+rVV10 was 0.50 eV too low (311% of its size). On the same structures the error was 0.48 eV (302%) in HSE06-D3(BJ), 0.41 eV (255%) in rev-vdW-DF2, 0.01 eV (6%) in RPBE. An apparent activation energy of sticking is only a rough measure of the saddle's energy from the gas. RPBE has no dispersion term, so can put a state that dispersion binds, as it does a large adsorbed molecule, far too high. The methods' agreement is therefore also counted without it. A value “on a cluster” is a hybrid's on the slab, corrected to the named method on a cluster that is cut from it, and so isn't independent of that hybrid's."}], "members": [{"member": "3C-SiC, at a bare Si atom", "r²SCAN+rVV10": -0.17, "HSE06-D3(BJ)": -0.23, "rev-vdW-DF2": -0.15, "RPBE": 0.28, "ωB97M-V": -0.14}, {"member": "diamond, at a bare C atom", "r²SCAN+rVV10": -0.09, "CCSD(T) on a cluster": -0.02, "HSE06-D3(BJ)": -0.05, "rev-vdW-DF2": -0.09, "RPBE": 0.5, "ωB97M-V": -0.02}], "agreement": {"margin": 0.03, "all methods but RPBE and CCSD(T) on a cluster": {"on_each_member's_sign": {"agree": 1, "disagree": 0, "too_close_to_tell": 1}, "on_each_pair's_order": {"agree": 1, "disagree": 0}}, "all methods": {"on_each_member's_sign": {"agree": 0, "disagree": 2}, "on_each_pair's_order": {"agree": 1, "disagree": 0}}, "HSE06-D3(BJ) against r²SCAN+rVV10": {"on_each_member's_sign": {"agree": 2, "disagree": 0}, "on_each_pair's_order": {"agree": 1, "disagree": 0}, "mean_difference": -0.01, "mean_absolute_difference_as_percent_of_the_mean_size": 38.5, "mean_absolute_difference_in_changes_between_members_as_percent_of_their_mean_size": 125.0}, "rev-vdW-DF2 against r²SCAN+rVV10": {"on_each_member's_sign": {"agree": 2, "disagree": 0}, "on_each_pair's_order": {"agree": 1, "disagree": 0}, "mean_difference": 0.01, "mean_absolute_difference_as_percent_of_the_mean_size": 7.7, "mean_absolute_difference_in_changes_between_members_as_percent_of_their_mean_size": 25.0}, "ωB97M-V against r²SCAN+rVV10": {"on_each_member's_sign": {"agree": 1, "disagree": 0, "too_close_to_tell": 1}, "on_each_pair's_order": {"agree": 1, "disagree": 0}, "mean_difference": 0.05, "mean_absolute_difference_as_percent_of_the_mean_size": 38.5, "mean_absolute_difference_in_changes_between_members_as_percent_of_their_mean_size": 50.0}, "RPBE against r²SCAN+rVV10": {"on_each_member's_sign": {"agree": 0, "disagree": 2}, "on_each_pair's_order": {"agree": 1, "disagree": 0}, "mean_difference": 0.52, "mean_absolute_difference_as_percent_of_the_mean_size": 400.0, "mean_absolute_difference_in_changes_between_members_as_percent_of_their_mean_size": 175.0}}}, {"quantity": "the adsorption energy, in eV", "methods_and_checks": [{"for": ["3C-SiC, at a bare Si atom"], "about": "Plane-wave PAW DFT on slabs in the DFT code, with no zero-point terms. A learned potential proposed the structures, r²SCAN+rVV10 converged them, and any other method is a single point on those. This sort of step missed our check against measurements. Against the measured activation energy of acetylene's sticking on Si(001), with zero-point terms added and the lowest of our mechanisms, r²SCAN+rVV10 was 0.50 eV too low (311% of its size). On the same structures the error was 0.48 eV (302%) in HSE06-D3(BJ), 0.41 eV (255%) in rev-vdW-DF2, 0.01 eV (6%) in RPBE. An apparent activation energy of sticking is only a rough measure of the saddle's energy from the gas. RPBE has no dispersion term, so can put a state that dispersion binds, as it does a large adsorbed molecule, far too high. The methods' agreement is therefore also counted without it."}, {"for": ["diamond, at a bare C atom"], "about": "Plane-wave PAW DFT on slabs in the DFT code, with no zero-point terms. A learned potential proposed the structures, r²SCAN+rVV10 converged them, and any other method is a single point on those. This sort of step missed our check against measurements. Against the measured activation energy of acetylene's sticking on Si(001), with zero-point terms added and the lowest of our mechanisms, r²SCAN+rVV10 was 0.50 eV too low (311% of its size). On the same structures the error was 0.48 eV (302%) in HSE06-D3(BJ), 0.41 eV (255%) in rev-vdW-DF2, 0.01 eV (6%) in RPBE. An apparent activation energy of sticking is only a rough measure of the saddle's energy from the gas. RPBE has no dispersion term, so can put a state that dispersion binds, as it does a large adsorbed molecule, far too high. The methods' agreement is therefore also counted without it. A value “on a cluster” is a hybrid's on the slab, corrected to the named method on a cluster that is cut from it, and so isn't independent of that hybrid's."}], "members": [{"member": "3C-SiC, at a bare Si atom", "r²SCAN+rVV10": -0.21, "HSE06-D3(BJ)": -0.26, "rev-vdW-DF2": -0.19, "RPBE": 0.13, "ωB97M-V": -0.25}, {"member": "diamond, at a bare C atom", "r²SCAN+rVV10": -0.18, "CCSD(T) on a cluster": -0.21, "HSE06-D3(BJ)": -0.19, "rev-vdW-DF2": -0.17, "RPBE": 0.15, "ωB97M-V": -0.21}], "agreement": {"margin": 0.03, "all methods but RPBE and CCSD(T) on a cluster": {"on_each_member's_sign": {"agree": 2, "disagree": 0}, "on_each_pair's_order": {"agree": 0, "disagree": 0, "too_close_to_tell": 1}}, "all methods": {"on_each_member's_sign": {"agree": 0, "disagree": 2}, "on_each_pair's_order": {"agree": 0, "disagree": 0, "too_close_to_tell": 1}}, "HSE06-D3(BJ) against r²SCAN+rVV10": {"on_each_member's_sign": {"agree": 2, "disagree": 0}, "on_each_pair's_order": {"agree": 0, "disagree": 0, "too_close_to_tell": 1}, "mean_difference": -0.03, "mean_absolute_difference_as_percent_of_the_mean_size": 15.4, "mean_absolute_difference_in_changes_between_members_as_percent_of_their_mean_size": null}, "rev-vdW-DF2 against r²SCAN+rVV10": {"on_each_member's_sign": {"agree": 2, "disagree": 0}, "on_each_pair's_order": {"agree": 0, "disagree": 0, "too_close_to_tell": 1}, "mean_difference": 0.015, "mean_absolute_difference_as_percent_of_the_mean_size": 7.7, "mean_absolute_difference_in_changes_between_members_as_percent_of_their_mean_size": null}, "ωB97M-V against r²SCAN+rVV10": {"on_each_member's_sign": {"agree": 2, "disagree": 0}, "on_each_pair's_order": {"agree": 0, "disagree": 0, "too_close_to_tell": 1}, "mean_difference": -0.035, "mean_absolute_difference_as_percent_of_the_mean_size": 17.9, "mean_absolute_difference_in_changes_between_members_as_percent_of_their_mean_size": null}, "RPBE against r²SCAN+rVV10": {"on_each_member's_sign": {"agree": 0, "disagree": 2}, "on_each_pair's_order": {"agree": 0, "disagree": 0, "too_close_to_tell": 1}, "mean_difference": 0.335, "mean_absolute_difference_as_percent_of_the_mean_size": 171.8, "mean_absolute_difference_in_changes_between_members_as_percent_of_their_mean_size": null}}}, {"quantity": "the reaction energy, in eV", "methods_and_checks": [{"for": ["3C-SiC, at a bare Si atom"], "about": "Plane-wave PAW DFT on slabs in the DFT code, with no zero-point terms. A learned potential proposed the structures, r²SCAN+rVV10 converged them, and any other method is a single point on those. This sort of step missed our check against measurements. Against the measured activation energy of acetylene's sticking on Si(001), with zero-point terms added and the lowest of our mechanisms, r²SCAN+rVV10 was 0.50 eV too low (311% of its size). On the same structures the error was 0.48 eV (302%) in HSE06-D3(BJ), 0.41 eV (255%) in rev-vdW-DF2, 0.01 eV (6%) in RPBE. An apparent activation energy of sticking is only a rough measure of the saddle's energy from the gas. RPBE has no dispersion term, so can put a state that dispersion binds, as it does a large adsorbed molecule, far too high. The methods' agreement is therefore also counted without it."}, {"for": ["diamond, at a bare C atom"], "about": "Plane-wave PAW DFT on slabs in the DFT code, with no zero-point terms. A learned potential proposed the structures, r²SCAN+rVV10 converged them, and any other method is a single point on those. This sort of step missed our check against measurements. Against the measured activation energy of acetylene's sticking on Si(001), with zero-point terms added and the lowest of our mechanisms, r²SCAN+rVV10 was 0.50 eV too low (311% of its size). On the same structures the error was 0.48 eV (302%) in HSE06-D3(BJ), 0.41 eV (255%) in rev-vdW-DF2, 0.01 eV (6%) in RPBE. An apparent activation energy of sticking is only a rough measure of the saddle's energy from the gas. RPBE has no dispersion term, so can put a state that dispersion binds, as it does a large adsorbed molecule, far too high. The methods' agreement is therefore also counted without it. A value “on a cluster” is a hybrid's on the slab, corrected to the named method on a cluster that is cut from it, and so isn't independent of that hybrid's."}], "members": [{"member": "3C-SiC, at a bare Si atom", "r²SCAN+rVV10": -0.88, "HSE06-D3(BJ)": -1.0, "rev-vdW-DF2": -0.64, "RPBE": -0.09, "ωB97M-V": -0.89}, {"member": "diamond, at a bare C atom", "r²SCAN+rVV10": -1.14, "CCSD(T) on a cluster": -1.16, "HSE06-D3(BJ)": -1.19, "rev-vdW-DF2": -1.02, "RPBE": -0.25, "ωB97M-V": -1.19}], "agreement": {"margin": 0.03, "all methods but RPBE and CCSD(T) on a cluster": {"on_each_member's_sign": {"agree": 2, "disagree": 0}, "on_each_pair's_order": {"agree": 1, "disagree": 0}}, "all methods": {"on_each_member's_sign": {"agree": 2, "disagree": 0}, "on_each_pair's_order": {"agree": 1, "disagree": 0}}, "HSE06-D3(BJ) against r²SCAN+rVV10": {"on_each_member's_sign": {"agree": 2, "disagree": 0}, "on_each_pair's_order": {"agree": 1, "disagree": 0}, "mean_difference": -0.085, "mean_absolute_difference_as_percent_of_the_mean_size": 8.4, "mean_absolute_difference_in_changes_between_members_as_percent_of_their_mean_size": 26.9}, "rev-vdW-DF2 against r²SCAN+rVV10": {"on_each_member's_sign": {"agree": 2, "disagree": 0}, "on_each_pair's_order": {"agree": 1, "disagree": 0}, "mean_difference": 0.18, "mean_absolute_difference_as_percent_of_the_mean_size": 17.8, "mean_absolute_difference_in_changes_between_members_as_percent_of_their_mean_size": 46.2}, "ωB97M-V against r²SCAN+rVV10": {"on_each_member's_sign": {"agree": 2, "disagree": 0}, "on_each_pair's_order": {"agree": 1, "disagree": 0}, "mean_difference": -0.03, "mean_absolute_difference_as_percent_of_the_mean_size": 3.0, "mean_absolute_difference_in_changes_between_members_as_percent_of_their_mean_size": 15.4}, "RPBE against r²SCAN+rVV10": {"on_each_member's_sign": {"agree": 2, "disagree": 0}, "on_each_pair's_order": {"agree": 1, "disagree": 0}, "mean_difference": 0.84, "mean_absolute_difference_as_percent_of_the_mean_size": 83.2, "mean_absolute_difference_in_changes_between_members_as_percent_of_their_mean_size": 38.5}}}]}